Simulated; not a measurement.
{"compound": "Na3(C7H18NSi)3", "formula": "C21H54N3Na3Si3", "g_per_mol": 501.9, "ligands_with_charges_guessed_from_their_bond_lengths": {"C7H18NSi": "CC(C)(C)[N-][Si](C)(C)C, bound by 1 N to 2 metal atoms"}, "crystal": "The start is a measured structure (at 173 K, Avent et al., 2006, doi:10.1039/b506753g; COD 7006332). Some of its sites were disordered, and only one of each was kept. As it's used here, it's in P-1 and is made of molecules, with 2 C21H54N3Na3Si3 in a primitive cell.", "method": "Plane-wave PAW DFT in VASP 6.6.1, at 520 eV, without spin–orbit coupling. rev-vdW-DF2 relaxed the crystal, with its cell and in its starting symmetry unless a mode at Γ proved clearly unstable, and the free molecule. r²SCAN-D4, r²SCAN+rVV10 and, in all but the dearest crystals, PBE0-D4 are single points on those structures. The compound is taken to stay this crystal and to evaporate whole: melting, other crystal forms, the loss of a ligand and decomposition weren't calculated, so a value doesn't show that it can be sublimed. Each molecule is in a cube that keeps it over 9 Å from its images, with a dipole correction. The crystal's k-mesh is 2×2×1 for its energies, in a primitive cell of 8.6×12.2×15.4 Å, and repeats over at least 10.5 Å for its relaxation. PBE0's exact exchange is cut off at 7 Å in both phases. No other size of molecule was tried in the vapour. Its vibrations weren't calculated, so it has no vapour pressure, and the crystal's stability is untested.", "known_errors": ["In a check against measurements, rev-vdW-DF2 met our marks for enthalpies and temperatures, but missed our mark for changes between like compounds. They're mostly halides, carbonyls, cyclopentadienyls and β-diketonates, with no amide or alkoxide. Some vibrations, single points and gases' shapes were redone after its first scores.", "On 69 measured crystals the enthalpy's mean error was 13% in rev-vdW-DF2, 13% in r²SCAN-D4, 19% in r²SCAN+rVV10 and 11% in PBE0-D4, with biases of +8%, +3%, +17% and +3%. Part of that is the measurements', as two of one compound differ by 13% on average, in the 39 that have several. In rev-vdW-DF2 the change between 92 like pairs was off by 14 kJ/mol (81% of its mean size), with the right sign in 40 of the 53 changes of 10 kJ/mol or more.", "On 29, the kelvins at which a measured pressure is reached were off by 8%, 12%, 8% and 12%, in that order of methods, and the pressures by a mean 1.0, 1.6, 1.0 and 1.7 powers of ten. For the 16 metal-organics, hypothetical packings included, log10 of the calculated pressure over the measured one averaged +1.2, +1.9, +0.1 and +2.4, and 9 M(acac)3's entropies of sublimation were 12 to 20% too high, which r²SCAN+rVV10's high enthalpies offset.", "Hypothetical packings were off by 24% in 25 enthalpies and 15% in 6 temperatures, in rev-vdW-DF2. The worst temperature, ZrBr4's, was off by -44%.", "A second DFT program, our DFT code, repeated 44 early crystals' static energies on the same structures. It differed by a mean 1.5% in r²SCAN+rVV10, but was always lower in rev-vdW-DF2: by 4 to 7% for compounds with carbon, and by up to 18% for halides.", "In small crystals, 680 eV (six tested) or finer grids (five) moved the static energies by 0.6% at most. Another 3 Å on the least vacuum and the mesh's least repeat (eleven) moved them by up to 0.3%, or 2% in SbI3. A larger cell for the vibrations moved six crystals' entropies by up to 1.6%, and their lowest optical modes by up to 7%, but in 39 whose first cell had forces of over 0.04 eV/Å it moved the entropy by up to 6%, and in 17 of those a low mode by 10 to 58%. ", "For a random 30 early molecules of over 35 atoms, a longer search of the gas's shapes, from another seed, gained at most 0.6 kJ/mol (0.3% of the static energy). "], "spin": {"net_unpaired_electrons": "0", "about": "No other spin of the crystal's own molecule was calculated. The monomer's spin was chosen separately."}, "sublimation": [{"change": "Na3(C7H18NSi)3, crystal → Na3(C7H18NSi)3, gas", "static_energy_kJ_per_mol": {"rev-vdW-DF2": 167.2, "r²SCAN-D4": 153.5, "r²SCAN+rVV10": 174.6, "PBE0-D4": 144.5, "range": "30.1 kJ/mol, 19% of their mean size"}, "enthalpy_at_298_K_kJ_per_mol_guessed_as_2RT_less": {"rev-vdW-DF2": 162.3, "r²SCAN-D4": 148.6, "r²SCAN+rVV10": 169.6, "PBE0-D4": 139.5, "range": "30.1 kJ/mol, 19% of their mean size"}}, {"change": "1/3 Na3(C7H18NSi)3, crystal → NaC7H18NSi (the monomer), gas", "static_energy_kJ_per_mol": {"rev-vdW-DF2": 159.6, "r²SCAN-D4": 159.0, "r²SCAN+rVV10": 169.3, "PBE0-D4": 153.3, "range": "16.0 kJ/mol, 10% of their mean size"}, "enthalpy_at_298_K_kJ_per_mol_guessed_as_2RT_less": {"rev-vdW-DF2": 154.7, "r²SCAN-D4": 154.0, "r²SCAN+rVV10": 164.3, "PBE0-D4": 148.4, "range": "15.9 kJ/mol, 10% of their mean size"}}], "parts_of_the_first_static_energy_kJ_per_mol": {"parting_the_rigid_molecules_in_rev-vdW-DF2": 176.4, "their_relaxing_in_the_gas_in_rev-vdW-DF2": -9.2, "the_D4_term_of_r²SCAN-D4": 96.1, "the_D4_term_of_PBE0-D4": 149.7}, "in_rev-vdW-DF2": {"mean_bonds_Å": {"measured": {"Na–N": 2.381, "Na to Na (bridged, and perhaps no bond)": 3.581}, "relaxed_crystal": {"Na–N": 2.378, "Na to Na (bridged, and perhaps no bond)": 3.568}, "gas": {"Na–N": 2.357, "Na to Na (bridged, and perhaps no bond)": 3.495}}, "crystal": {"density_g_per_cm3": 1.068, "short_contacts_between_molecules_Å": {"H···H": 2.12, "C···H": 2.85, "C···C": 3.7, "Na···C": 3.01}, "space_group": "P-1", "hall_symbol": "-P 1", "cell_Å_and_degrees": [8.622, 12.223, 15.371, 78.562, 79.44, 87.26], "fractional_sites": "Si 0.4388 0.2441 0.4871; Si 0.9852 0.5404 0.1802; Si 0.6276 0.1165 0.1370; Na 0.7070 0.4241 0.3496; Na 0.6935 0.1357 0.3421; Na 0.8075 0.3340 0.1384; N 0.6382 0.2531 0.4521; N 0.7924 0.5030 0.1951; N 0.7822 0.1382 0.1872; C 0.9020 0.3026 0.4715; C 0.8020 0.1108 0.5361; C 0.6892 0.2716 0.6057; C 0.5061 0.5396 0.2229; C 0.6863 0.7015 0.1771; C 0.6562 0.5843 0.0665; C 0.9128 0.9498 0.1802; C 0.0489 0.1238 0.0942; C 0.0116 0.0808 0.2617; C 0.7516 0.2350 0.5151; C 0.6666 0.5804 0.1663; C 0.9323 0.0746 0.1806; C 0.3447 0.2409 0.3856; C 0.3386 0.3665 0.5372; C 0.3614 0.1127 0.5711; C 0.0362 0.6266 0.2612; C 0.1072 0.4076 0.1992; C 0.0798 0.6162 0.0626; C 0.6715 0.0962 0.0154; C 0.4983 0.2470 0.1346; C 0.4896 0.9982 0.1998; H 0.8782 0.3935 0.4643; H 0.9496 0.2833 0.4044; H 0.9951 0.2835 0.5130; H 0.6985 0.0578 0.5662; H 0.8856 0.0963 0.5838; H 0.8611 0.0825 0.4741; H 0.6588 0.3614 0.5942; H 0.7788 0.2577 0.6496; H 0.5836 0.2248 0.6429; H 0.4884 0.4517 0.2201; H 0.4072 0.5894 0.1984; H 0.4973 0.5472 0.2942; H 0.6923 0.7049 0.2476; H 0.5863 0.7547 0.1577; H 0.7950 0.7386 0.1342; H 0.6296 0.5013 0.0551; H 0.7685 0.6123 0.0223; H 0.5623 0.6424 0.0451; H 0.8637 0.9392 0.1211; H 0.8321 0.9099 0.2413; H 0.0271 0.9046 0.1778; H 0.0004 0.1178 0.0337; H 0.1639 0.0797 0.0906; H 0.0715 0.2125 0.0921; H 0.0221 0.1683 0.2684; H 0.1312 0.0434 0.2549; H 0.9435 0.0340 0.3252; H 0.3624 0.3186 0.3346; H 0.2162 0.2304 0.4071; H 0.3863 0.1706 0.3515; H 0.3766 0.3693 0.6014; H 0.2089 0.3595 0.5507; H 0.3695 0.4464 0.4901; H 0.4014 0.1031 0.6363; H 0.4018 0.0392 0.5408; H 0.2310 0.1138 0.5840; H 0.1612 0.6512 0.2430; H 0.9643 0.7035 0.2615; H 0.0188 0.5782 0.3310; H 0.1098 0.3569 0.1470; H 0.0675 0.3535 0.2654; H 0.2311 0.4284 0.1969; H 0.0635 0.5656 0.0128; H 0.2078 0.6249 0.0597; H 0.0290 0.7000 0.0437; H 0.7252 0.0139 0.0089; H 0.7516 0.1603 0.9714; H 0.5604 0.1017 0.9885; H 0.4730 0.2739 0.2001; H 0.3832 0.2310 0.1181; H 0.5484 0.3186 0.0827; H 0.4310 0.0134 0.2667; H 0.3956 0.9890 0.1618; H 0.5526 0.9175 0.2105"}, "gas": {"Na3(C7H18NSi)3": {"search": "The learned potential OrbMol-v2 relaxed 40 shaken starts, with any groups turned, and no other isomer tried. DFT relaxed the shape that it has in the crystal's start, and the potential's lowest. They ended within 0.3 kJ/mol.", "ligand_atoms_at_bonding_distance": "Na has 2 N (×3)", "dipole_D": 0.57, "structure_Å": "Si 1.486 1.914 2.725; Si 1.673 -2.543 -2.099; Si -3.063 1.745 -1.125; Na 1.970 -0.382 0.390; Na -1.183 0.708 1.437; Na -0.778 -0.455 -1.807; N 0.936 0.327 2.382; N 1.551 -0.847 -1.876; N -2.560 0.258 -0.429; C 0.907 -2.130 2.575; C -0.093 -0.744 4.383; C 2.391 -0.834 4.085; C 2.394 1.471 -1.897; C 3.805 -0.315 -2.883; C 1.697 0.396 -4.030; C -4.776 -0.232 0.680; C -3.966 -1.639 -1.226; C -2.835 -1.744 0.986; C 1.042 -0.795 3.334; C 2.343 0.128 -2.651; C -3.514 -0.790 -0.015; C 0.623 3.067 1.483; C 3.348 2.200 2.459; C 1.092 2.645 4.434; C 3.149 -3.371 -1.227; C 0.138 -3.324 -1.298; C 1.689 -3.203 -3.881; C -4.410 1.688 -2.464; C -1.551 2.499 -1.993; C -3.629 3.071 0.117; H 1.775 -2.309 1.912; H -0.009 -2.139 1.963; H 0.862 -2.991 3.262; H -0.049 0.194 4.955; H -0.037 -1.585 5.095; H -1.077 -0.797 3.886; H 3.229 -0.877 3.368; H 2.462 -1.715 4.744; H 2.528 0.062 4.710; H 1.379 1.810 -1.637; H 2.868 2.264 -2.499; H 2.989 1.392 -0.967; H 4.306 -0.509 -1.920; H 4.381 0.461 -3.415; H 3.856 -1.237 -3.483; H 0.678 0.803 -3.904; H 1.624 -0.535 -4.610; H 2.273 1.128 -4.623; H -5.361 0.406 0.001; H -4.494 0.375 1.557; H -5.437 -1.044 1.027; H -4.456 -1.008 -1.981; H -4.670 -2.437 -0.933; H -3.095 -2.126 -1.699; H -1.890 -2.132 0.575; H -3.476 -2.609 1.228; H -2.622 -1.236 1.946; H 0.728 2.724 0.440; H 1.069 4.075 1.526; H -0.454 3.206 1.693; H 3.958 1.601 3.154; H 3.616 3.260 2.611; H 3.664 1.937 1.433; H 1.594 2.113 5.257; H 0.009 2.632 4.641; H 1.423 3.697 4.476; H 3.105 -4.469 -1.329; H 4.114 -3.039 -1.641; H 3.163 -3.152 -0.144; H -0.800 -3.103 -1.840; H 0.004 -3.018 -0.247; H 0.234 -4.422 -1.297; H 0.799 -2.871 -4.442; H 1.682 -4.306 -3.872; H 2.576 -2.887 -4.452; H -5.385 1.341 -2.088; H -4.124 1.028 -3.300; H -4.563 2.699 -2.880; H -0.676 2.587 -1.329; H -1.787 3.520 -2.337; H -1.244 1.938 -2.895; H -2.854 3.281 0.875; H -3.843 4.027 -0.393; H -4.543 2.771 0.653"}, "NaC7H18NSi (the monomer)": {"search": "The learned potential OrbMol-v2 relaxed 24 shaken starts, with its groups turned and its ligands swung about the metal. DFT relaxed the shape that it has in the crystal's start, and the potential's lowest. They ended within 0.3 kJ/mol.", "net_unpaired_electrons": 0, "ligand_atoms_at_bonding_distance": "Na has 1 N", "dipole_D": 6.49, "structure_Å": "Si 0.394 0.726 0.945; Na 1.443 0.536 -1.955; N 0.048 -0.163 -0.450; C -1.072 -2.191 0.463; C -2.369 -0.510 -0.871; C -0.639 -1.929 -1.978; C -0.978 -1.160 -0.684; C -1.005 1.781 1.680; C 1.760 1.964 0.420; C 1.142 -0.215 2.418; H -0.089 -2.659 0.634; H -1.807 -2.984 0.243; H -1.381 -1.698 1.399; H -2.666 0.028 0.042; H -3.149 -1.258 -1.100; H -2.331 0.221 -1.694; H -0.602 -1.228 -2.833; H -1.388 -2.702 -2.219; H 0.344 -2.419 -1.876; H -1.803 1.145 2.097; H -1.464 2.428 0.914; H -0.638 2.425 2.498; H 2.690 1.455 0.099; H 2.055 2.609 1.264; H 1.423 2.648 -0.382; H 1.490 0.480 3.202; H 0.408 -0.894 2.880; H 2.002 -0.828 2.101"}}}, "run_times": ["r²SCAN single point on a molecule, to choose its spin, in VASP (84 atoms): 79 s on 32 vCPUs (AMD EPYC).", "rev-vdW-DF2 relaxation of a crystal and its cell in VASP (168 atoms): 1,478 s on 16 vCPUs (AMD EPYC).", "single points on a crystal, up to r²SCAN+rVV10, in VASP (168 atoms): 849 s on 16 vCPUs (Intel Xeon).", "single points on a crystal, up to PBE0, in VASP (168 atoms): 3,319 s on 16 vCPUs (AMD EPYC).", "rev-vdW-DF2 single point on a molecule in its crystal's shape, in VASP (84 atoms): 141 s on 32 vCPUs (AMD EPYC).", "a search of a molecule's shapes, with the learned potential OrbMol-v2, 3 runs (28 to 84 atoms): 34 to 215 s each on 8 vCPUs (AMD EPYC, Intel Xeon).", "rev-vdW-DF2 relaxation of a molecule in VASP, 2 runs (84 atoms): 768 to 1,256 s each on 32 vCPUs (AMD EPYC, Intel Xeon).", "single points on a molecule, up to r²SCAN+rVV10, in VASP (84 atoms): 983 s on 32 vCPUs (AMD EPYC).", "single points on a molecule, up to PBE0, in VASP (84 atoms): 1,511 s on 32 vCPUs (Intel Xeon).", "r²SCAN single point on a molecule, to choose its spin, in VASP (28 atoms): 39 s on 16 vCPUs (Intel Xeon).", "rev-vdW-DF2 relaxation of a molecule in VASP, 2 runs (28 atoms): 364 to 553 s each on 16 vCPUs (Intel Xeon).", "single points on a molecule, up to r²SCAN+rVV10, in VASP (28 atoms): 149 s on 16 vCPUs (Intel Xeon).", "single points on a molecule, up to PBE0, in VASP (28 atoms): 118 s on 16 vCPUs (AMD EPYC)."]}